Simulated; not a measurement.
{"formula": "Sr2CoO4", "space_group": "Pmmn", "property": "magnetic ground state among collinear orders", "method": {"name": "r²SCAN+U (U = 2.3 eV on Co)", "program": "dft", "known_error": "On oxides and halides with a U in our tests, it told rightly whether a magnet has a net moment or is an antiferromagnet in 158 of 184, missed measured ordered moments by 0.3 μB on average, and gave an order to 10 of 11 that really have none. Its competing phases and elements may have used any of our builds. Put on one zero, their energies agreed within 0.13 meV per atom in nine of ten, but about one magnetic run in fifty ended in another state."}, "notes": ["The moments are spins alone, and a site's is that within a sphere whose radius is about 0.4 of its atom's shortest bond.", "A label such as Co1 counts that element's sites, in the structure's order.", "The polarisation is averaged over about 0.1 eV."], "caution": "Some of these results are doubtful; see the notes after them.", "values": {"magnetic_order": "ferromagnetic", "kind_of_order_is_decided_in_this_method": false, "net_moment_μB_per_formula_unit": 3.0, "magnetisation_T": 0.38, "site_moments_μB": {"Co1": 2.2, "Co2": 2.68, "O1": 0.18, "O2": 0.18, "O5": -0.06, "O6": 0.17}, "spin_polarisation_at_fermi_level_percent": 100, "whole_band_gap_of_the_insulating_spin_eV": 1.11, "list_of_orders": [{"order": "parallel spins", "energy_meV_per_magnetic_atom": 0}, {"order": "spins opposed in none of the Co1–Co2 pairs at 3.81 Å, none of the Co1–Co1 pairs at 3.90 Å, none of the Co2–Co2 pairs at 3.90 Å and half of the Co1–Co2 pairs at 6.74 Å", "energy_meV_per_magnetic_atom": 0.5}, {"order": "spins opposed in none of the Co1–Co2 pairs at 3.81 Å, none of the Co1–Co1 pairs at 3.90 Å, none of the Co2–Co2 pairs at 3.90 Å and all of the Co1–Co2 pairs at 6.74 Å", "energy_meV_per_magnetic_atom": 1.0}, {"order": "spins opposed in all of the Co1–Co2 pairs at 3.81 Å, all of the Co1–Co1 pairs at 3.90 Å, all of the Co2–Co2 pairs at 3.90 Å and half of the Co1–Co2 pairs at 6.74 Å", "energy_meV_per_magnetic_atom": 177}]}, "structure": {"origin_choice": 2, "cell": {"a": 3.905, "b": 12.344, "c": 7.621}, "sites": [["Sr", "4e", 0.25, 0.6088, 0.1206], ["Sr", "4e", 0.25, 0.6082, 0.6289], ["Co", "2a", 0.25, 0.25, 0.1257], ["Co", "2a", 0.25, 0.25, 0.6249], ["O", "2a", 0.25, 0.25, 0.3597], ["O", "2a", 0.25, 0.25, 0.8912], ["O", "2b", 0.25, 0.75, 0.3757], ["O", "2b", 0.25, 0.75, 0.8739], ["O", "4e", 0.25, 0.09, 0.1265], ["O", "4e", 0.25, 0.0974, 0.6242]], "relaxed_in": "r²SCAN+U (U = 2.3 eV on Co)", "starting_structure": "a calculated one from the Materials Project"}, "ground_state": {"method": "r²SCAN+U", "program": "dft", "energy_above_hull_meV_per_atom": 6}, "notes_on_the_results": {"notes": ["By their coarse meshes of k-points, the list's energies can be several meV off.", "Another structure of this formula, one from the Materials Project in space group C2/m, lies 5 meV per atom below the crystal.", "The magnetic order is undecided, since the lowest states are too close to rank with confidence. One of them has opposed spins and no net moment, and the values are for another. The pairs that O bridges at over 140° are Co–O–Co at 3.81 Å (180°) and 3.91 Å (180°).", "This is the lowest state found from 20 collinear starts. The list's distances and energies, per Co, are from rougher runs with fewer k-points, on the structure relaxed from parallel spins. With the two compared states relaxed and with the full k-points, the best other state of short period (spins opposed in none of the Co1–Co2 pairs at 3.81 Å, none of Co1–Co1 at 3.90 Å, none of Co2–Co2 at 3.90 Å and all of Co1–Co2 at 6.74 Å) lies 0.8 meV per Co higher. An order that turns over less often, as with two layers up and two down, or unevenly, as with one spin in four, lies closer to parallel spins, at +0.5 meV per Co with the full k-points, but isn't counted as the best other state. The list leaves out further states, from +7.4 up.", "The electrons with a U may settle in several states, and this is the lowest that a search found in this cell.", "It is a half-metal, with its gap in the minority spin.", "The crystal comes out as a metal with its U, which suits insulators: a U favours moments, and an order of charges or orbitals that would open a gap can be missed."]}}